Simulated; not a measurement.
{"formula": "RaMnI4", "space_group": "I4_1/amd", "property": "orbital make-up of the electronic states", "method": {"name": "r²SCAN+U+rVV10 (U = 1.7 eV on Mn), with Löwdin's projections of the states", "program": "our DFT code", "known_error": "In our tests on eleven compounds of Cr to Ni, VASP's U, which acts on other orbitals than our DFT code's, gave the d states 1 to 9 points more of the valence edge, in one made the lowest empty state another band's, and moved the d states' centre up by up to 0.4 eV and the anion's p down by up to 0.6 in the five where those were compared, while another choice of orbitals often changes a share by 10 to 60% of itself."}, "notes": ["Our DFT code projects the states on free atoms' orbitals, made orthogonal by Löwdin's method, and our own script averages over energy, so counts and shares are approximate.", "A shell's centre is the mean energy of the middle 80% of its filled states, over all its element's atoms, and its marks are the means around their 10% and 90% points. Its count includes its share of the bonds, so a formally empty shell has one too.", "Energies are from the valence-band top, and states are counted down to −12 eV, or −17 for I 5p. A shell may have gaps between its marks, so its centre is a mean and needn't be a level. Weight in a distant band can pull a mark far out, and the centre too.", "The U lowers the filled states of the shell that it acts on and raises the empty ones, so these figures depend on its size.", "The shares of the highest filled and the lowest empty state are means over any states that are degenerate with them. Those within 0.3 eV can differ, since a flatter band nearby can outweigh that state.", "The rest of the states lies in shells that aren't named, such as most elements' outer s, or in no orbital, as between the atoms. Most metals' empty p shells aren't projected on, so their neighbours' counts and shares take in part of that weight.", "The empty d shell of Ra is projected on for the shares, and not for the counts.", "The d shell of Ra is wide enough to take in part of the neighbours' states, so its weight in the filled states can be too high.", "These states are calculated without spin–orbit coupling, which would split I 5p.", "The remaining notes are on the crystal's structure and ground state.", "Nearly all the compounds of Ra from which the hull is built are copies of like elements' compounds, so a missing competing phase is likelier than usual.", "In our tests on five chlorides and bromides, the gap in r²SCAN with a U was up to 1.5 eV too narrow.", "With spin–orbit coupling a gap in r²SCAN+U+rVV10 is usually too narrow, so it needn't be nearer the real one than the gap without.", "r²SCAN+U+rVV10 can choose the wrong magnetic order, or give one to a crystal that really has none."], "values": {"filled_shells": {"Mn 3d": {"electrons_per_atom": 5.3, "centre_eV": -3.28, "lower_mark_eV": -3.6, "upper_mark_eV": -1.0}, "I 5p": {"electrons_per_atom": 5.7, "centre_eV": -1.04, "lower_mark_eV": -2.5, "upper_mark_eV": -0.2}}, "shares_within_0.3_eV_of_the_valence_band_top_percent": {"I 5p": 90, "Mn 3d": 7, "Ra 6d": 1, "the rest": 1}, "shares_within_0.3_eV_of_the_conduction_band_bottom_percent": {"Mn 3d": 81, "Ra 6d": 5, "I 5p": 4, "the rest": 11}, "shares_of_the_highest_filled_state_percent": {"I 5p": 90, "Mn 3d": 9, "the rest": 2}, "shares_of_the_lowest_empty_state_percent": {"Mn 3d": 55, "Ra 6d": 5, "I 5p": 3, "the rest": 37}}, "structure": {"origin_choice": 2, "cell": {"a": 11.156, "c": 9.55}, "sites": [["Ra", "4a", 0, 0.75, 0.125], ["Mn", "4b", 0, 0.25, 0.375], ["I", "16h", 0, 0.0641, 0.194]], "relaxed_in": "r²SCAN+U+rVV10 (U = 1.7 eV on Mn)", "starting_structure": "a guess, made by putting other elements into another crystal's structure, with its cell estimated from like compounds, by learned potentials and a fit to DFT's volumes"}, "ground_state": {"method": "r²SCAN+U+rVV10", "program": "our DFT code", "energy_above_hull_meV_per_atom": 89, "magnetic_order": "antiferromagnetic"}, "run_times": {"this_property": ["Our DFT code, r²SCAN+U+rVV10 single point with density of states, 2 runs (12 atoms, 4×4×4 k-mesh, 8×8×8 k-mesh for the density of states, spin-polarised): 4.7 min each on 16 vCPUs (Intel Xeon).", "Of these, the runs added for the analysis of the shells (methods run: r²SCAN+U+rVV10) used 74 vCPU-minutes.", "Of these, the runs added for the analysis of the band edges (methods run: r²SCAN+U+rVV10) used 75 vCPU-minutes.", "A calculation may also rest on runs that weren't added for it."]}}